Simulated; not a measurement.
{"formula": "LaCoNb2N4", "space_group": "Cmcm", "property": "orbital make-up of the electronic states", "method": {"name": "r²SCAN, with Löwdin's projections of the states", "program": "our DFT code", "known_error": "In our tests on 61 crystals, our DFT code and VASP agreed within 0.05 eV on a centre and 1 point on a share nine times in ten, but another choice of orbitals often changes a share by 10 to 60% of itself, and typically moves a centre by 0.1 eV, or by 0.3 for an early metal's d and 0.7 for a metal's p."}, "notes": ["Our DFT code projects the states on free atoms' orbitals, made orthogonal by Löwdin's method, and our own script averages over energy, so counts and shares are approximate.", "A shell's centre is the mean energy of the middle 80% of its filled states, over all its element's atoms, and its marks are the means around their 10% and 90% points. Its count includes its share of the bonds, so a formally empty shell has one too.", "What a shell has below the lowest energy that is counted, as in the 2s bands of N, O and F, is left out, so its count can be short.", "Energies are from the Fermi level, and states are counted down to −12 eV. A shell may have gaps between its marks, so its centre is a mean and needn't be a level. Weight in a distant band can pull a mark far out, and the centre too.", "Densities of states are of both spins, and are converged to about 5%, except beside narrow peaks and in dips. Those at the Fermi level are averaged over about 0.1 eV, so beside a steep edge they take in its tail.", "The rest of the states lies in shells that aren't named, such as most elements' outer s, or in no orbital, as between the atoms. Most metals' empty p shells aren't projected on, so their neighbours' counts and shares take in part of that weight.", "The d shell of La is wide enough to take in part of the neighbours' states, so its weight in the filled states and at the Fermi level can be too high.", "The f shell of La is empty in the free atom, so its count is mixed in from other states, and its weight in the filled states and at the Fermi level depends much on the projection.", "The remaining notes are on the crystal's structure and ground state.", "r²SCAN can give a metal moments that are too large, or that the real one lacks, and can choose the wrong order.", "r²SCAN puts the magnetic metals Cr, Fe and Co too low in energy beside many of their compounds, so this crystal's energy above the hull may be too high."], "caution": "The crystal's structure or ground state is in some doubt; see the notes after the results.", "structure": {"cell": {"a": 3.192, "b": 10.873, "c": 10.804}, "sites": [["La", "4c", 0, 0.1042, 0.25], ["Co", "4c", 0, 0.8394, 0.25], ["Nb", "8f", 0, 0.3683, 0.0574], ["N", "4a", 0, 0, 0], ["N", "4c", 0, 0.4373, 0.25], ["N", "8f", 0, 0.2689, 0.6086]], "relaxed_in": "r²SCAN", "starting_structure": "a calculated one from the Alexandria database"}, "values": {"filled_shells": {"La 5d": {"electrons_per_atom": 1.5, "centre_eV": -4.43, "lower_mark_eV": -6.8, "upper_mark_eV": -1.1}, "La 4f": {"electrons_per_atom": 0.3, "centre_eV": -2.78, "lower_mark_eV": -5.9, "upper_mark_eV": -0.5}, "Co 3d": {"electrons_per_atom": 7.6, "centre_eV": -2.59, "lower_mark_eV": -5.8, "upper_mark_eV": -0.6}, "Nb 4d": {"electrons_per_atom": 3.2, "centre_eV": -4.43, "lower_mark_eV": -6.8, "upper_mark_eV": -1.0}, "N 2p": {"electrons_per_atom": 4.0, "centre_eV": -4.98, "lower_mark_eV": -6.8, "upper_mark_eV": -2.1}}, "states_at_the_fermi_level_per_eV_per_atom": 0.17, "mean_states_per_eV_per_atom_in_ranges_from_the_fermi_level": {"−1.5 to 0 eV": 0.43, "−0.3 to 0 eV": 0.24, "0 to 0.3 eV": 0.23, "0 to 1.5 eV": 0.5}, "shares_at_the_fermi_level_percent": {"Co 3d": 38, "Nb 4d": 35, "N 2p": 17, "La 5d": 3, "La 4f": 2, "the rest": 4}, "states_at_the_fermi_level_per_eV_per_atom_of_its_element": {"La 5d": 0.045, "La 4f": 0.03, "Co 3d": 0.51, "Nb 4d": 0.24, "N 2p": 0.058}}, "ground_state": {"method": "r²SCAN", "program": "our DFT code", "energy_above_hull_meV_per_atom": 87, "magnetic_order": "antiferromagnetic"}, "notes_on_the_results": {"notes": ["Within 1.5 eV of the Fermi level the density of states, per eV and atom and averaged over about 0.1 eV, is highest (1.11) at the upper end of that range. Within 1.5 eV of the Fermi level it is lowest (0.15) at +0.05 eV.", "The remaining notes are on the crystal's structure and ground state.", "The ground state's bands, in r²SCAN, touch or overlap only slightly, and that functional can close a real gap."]}, "run_times": {"this_property": ["Our DFT code, r²SCAN single point with density of states (32 atoms, 176 k-points, 756-point k-mesh for the density of states, spin-polarised): 1.7 min on 16 vCPUs (AMD EPYC)."]}}